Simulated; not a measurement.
{"formula": "AgFeMo2O8", "space_group": "C2/c", "property": "Bader charges", "method": {"name": "r²SCAN+U (U = 2.5 eV on Fe and 2.7 eV on Mo), with Bader's analysis of the density", "program": "our DFT code", "known_error": "In our tests on over 100 crystals, our DFT code's and VASP's mean charges of an element differed by 0.01 e in the median, and by about 0.3 e at most, in perchlorates, where our DFT code's match a calculation with all the electrons."}, "notes": ["Sites are numbered by element in the order of the structure's list, and are given only where an element's atoms differ by 0.05 e or more.", "A Bader charge is not an oxidation state: in a salt it's usually smaller, and in an alloy it also counts how the atoms share the space.", "Our own script averages the atoms' charges, and gives any maximum of the density on a bond between two like atoms of a non-metal or metalloid to those atoms.", "The remaining notes are on the crystal's structure and ground state.", "In our tests on oxides, the gap in r²SCAN with a U missed measured ones by 0.5 eV on average, and was about as often too wide as too narrow.", "r²SCAN+U can choose the wrong magnetic order, or give one to a crystal that really has none."], "values": {"mean_charges_e": {"Ag": 0.78, "Fe": 2.03, "Mo": 2.78, "O": -1.05}, "charges_of_unlike_sites_e": {"O1": -1.09, "O2": -1.05, "O3": -1.1, "O4": -0.95}, "mean_basin_volumes_Å3": {"Ag": 19.4, "Fe": 7.4, "Mo": 10.8, "O": 15.9}}, "structure": {"cell": {"a": 9.909, "b": 5.229, "c": 13.75, "beta": 90.06}, "sites": [["Ag", "4e", 0, 0.0773, 0.25], ["Fe", "4a", 0, 0, 0], ["Mo", "8f", 0.1757, 0.4627, 0.8825], ["O", "8f", 0.0723, 0.1779, 0.8807], ["O", "8f", 0.1034, 0.3168, 0.4642], ["O", "8f", 0.156, 0.1125, 0.0792], ["O", "8f", 0.1745, 0.3938, 0.2693]], "relaxed_in": "r²SCAN+U (U = 2.5 eV on Fe and 2.7 eV on Mo)", "starting_structure": "a guess, made by putting other elements into another crystal's structure, and relaxing or resizing it with learned potentials"}, "ground_state": {"method": "r²SCAN+U", "program": "our DFT code", "energy_above_hull_meV_per_atom": 8, "magnetic_order": "antiferromagnetic"}, "notes_on_the_results": {"notes": ["The remaining notes are on the crystal's structure and ground state.", "The crystal lies 8 meV per atom above another structure of this formula, one from the Materials Project in space group P2/c."]}, "run_times": {"this_property": ["Our DFT code, r²SCAN+U single point with Bader charges (96 atoms, 32 k-points, spin-polarised): 2.7 min on 32 vCPUs (AMD EPYC)."]}}